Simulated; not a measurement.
{"formula": "LaAmCl6", "space_group": "P-6", "property": "magnetic ground state among collinear orders", "method": {"name": "r²SCAN+rVV10", "program": "dft", "known_error": "On compounds of Ce, Yb and the actinides in our tests, it told rightly whether a magnet has a net moment or is an antiferromagnet in 29 of 41, and gave moments to 30 of 43 that have no magnetic order."}, "notes": ["The moments are spins alone, and a site's is that within a sphere whose radius is about 0.4 of its atom's shortest bond.", "A label such as Cl1 counts that element's sites, in the structure's order.", "The values with spin–orbit coupling rest on a further run, with no atom moved and the spins started along c. All the others leave it out.", "Nearly all the compounds of Am from which the hull is built are copies of like elements' compounds, so a missing competing phase is likelier than usual.", "A partly filled 5f shell has several states in r²SCAN, and a calculation can end in one that is up to 0.1 eV per atom above the lowest, with another gap and another ranking of the magnetic orders. In our tests against measurement, r²SCAN bound trivalent americium too weakly, by about 0.8 eV for each Am atom, and tetravalent by 0.4. So it can make americium divalent where it really isn't.", "The moments on americium are the spins alone, without the orbital moment. In trivalent americium, the usual kind, the orbital moment cancels the spin, so americium may really have no moment.", "r²SCAN puts the filled 5f levels of americium too high and the empty ones too low, so the real gap may be much wider than r²SCAN's, as it was by 1.5 to 2 eV in our tests of three dioxides.", "With spin–orbit coupling a gap in r²SCAN+rVV10 is usually too narrow, so it needn't be nearer the real one than the gap without."], "caution": "Some of these results are doubtful; see the notes after them.", "values": {"magnetic_order": "ferromagnetic", "kind_of_order_is_decided_in_this_method": false, "net_moment_μB_per_formula_unit": 6.0, "magnetisation_T": 0.34, "site_moments_μB": {"Am": 5.83, "Cl1": -0.02}, "with_spin_orbit": {"sizes_of_spin_moments_μB": {"Am": 5.64}, "net_spin_moment_μB_per_formula_unit": 5.83}, "without_it_on_the_same_k_points": {"sizes_of_spin_moments_μB": {"Am": 5.83}, "net_spin_moment_μB_per_formula_unit": 6.0}, "list_of_orders_from_another_structure_or_filling": [{"order": "parallel spins", "energy_meV_per_magnetic_atom": 0}, {"order": "spins opposed in none of the Am–Am pairs at 4.30 Å and all at 7.37 Å", "energy_meV_per_magnetic_atom": 0.4}, {"order": "spins opposed in all of the Am–Am pairs at 4.30 Å and all at 7.37 Å", "energy_meV_per_magnetic_atom": 8.3}, {"order": "spins opposed in all of the Am–Am pairs at 4.30 Å and none at 7.37 Å", "energy_meV_per_magnetic_atom": 8.6}]}, "structure": {"cell": {"a": 7.402, "c": 4.302}, "sites": [["La", "1a", 0, 0, 0], ["Am", "1d", "1/3", "2/3", 0.5], ["Cl", "3j", 0.0562, 0.4233, 0], ["Cl", "3k", 0.2838, 0.2527, 0.5]], "relaxed_in": "r²SCAN+rVV10", "starting_structure": "a guess, made by putting other elements into another crystal's structure, with its cell estimated from like compounds, by learned potentials and a fit to DFT's volumes"}, "ground_state": {"method": "r²SCAN+rVV10", "program": "dft", "energy_above_hull_meV_per_atom": 3}, "notes_on_the_results": {"notes": ["By their coarse meshes of k-points, the list's energies can be several meV off.", "The runs in the list of orders had another structure, spin state or filling of the orbitals than the ground state, so their energies don't measure the coupling of its spins.", "The magnetic order is undecided, since the lowest states are too close to rank with confidence. One of them has opposed spins and no net moment, and the values are for another.", "This is the lowest state found from 13 collinear starts. The list's distances and energies, per Am, are from rougher runs with fewer k-points, on one structure close to the final one. With the two compared states relaxed and with the full k-points, the best other state lies 0.4 meV per Am higher. In the rougher runs, an opposed order at +0.4 meV per Am has a gap in r²SCAN+rVV10 that is 0.06 eV wider than parallel spins'.", "Parallel spins gain 114 meV per Am on leaving the crystal's symmetry, under which the electrons share a degenerate level's orbitals equally. That comes from filling some of those orbitals rather than others, together with the distortion, and mostly from the filling if the atoms hardly move.", "Spin–orbit coupling, which the search of orders leaves out, splits an f shell's levels by itself, so the real crystal may gain nothing by distorting.", "A distortion to a lower symmetry strains the crystal by up to 0.4% and shifts atoms by up to 0.03 Å, which is averaged out in the structure that is given. Before that averaging, Am has 9 Cl at 2.87 to 2.93 Å."]}}